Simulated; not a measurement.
{"formula": "LiSmGe", "space_group": "P-62m", "property": "shifts of the vibrations at Γ with pressure", "method": {"name": "harmonic modes at Γ, from force constants by perturbation theory in r²SCAN, in cells with 2% less and more volume, with the shape and atoms relaxed", "program": "Our DFT code, with our own scripts for the modes and their slopes", "known_error": "In our only test on a metal, Sb, the slope was nearly twice the measured one, while in 14 insulators without moments, half of 62 measured slopes, all under 10 cm⁻¹ per GPa, were met within 0.4."}, "notes": ["A Grüneisen parameter is −d ln ν/d ln V, and a slope is that times the frequency over the bulk modulus, both at zero pressure and 0 K.", "In our tests, two codes' Grüneisen parameters differed by up to 0.15 for lines above 170 cm⁻¹, and mostly by up to 0.4 for those from 90 to 150, and none under 90 was compared. For a line near 90 cm⁻¹ that pressure softens fast, they were −5.9 and −4.4.", "In our tests on 20 non-magnetic metals in r²SCAN, 1.5 times the k-points along each axis changed the highest line's Grüneisen parameter by 3% or less in 18, and by 10 and 14% in the other two.", "The k-points can move a metal's low modes far: in our tests a denser mesh raised one by half in one metal, and made a large imaginary one real in another.", "Our tests of these vibrations against measurement had no crystal with a partly filled 4f shell in the core.", "The remaining notes are on the crystal's structure and ground state.", "Sm is calculated as trivalent, with its 4f electrons held in the core, so their moment and levels are left out. Its PAW file is pslibrary's, regenerated with an added f projector that was set by agreement with VASP."], "caution": "Some of these results are doubtful; see the notes after them.", "structure": {"cell": {"a": 7.214, "c": 4.303}, "sites": [["Li", "3f", 0.2325, 0, 0], ["Sm", "3g", 0.5806, 0, 0.5], ["Ge", "1b", 0, 0, 0.5], ["Ge", "2c", "1/3", "2/3", 0]], "relaxed_in": "r²SCAN", "starting_structure": "a calculated one from the Materials Project"}, "values": {"highest_mode_slope_cm-1_per_GPa": 7.4, "highest_mode_gruneisen_parameter": 1.21, "least_gruneisen_parameter_of_modes_from_50_cm-1": 0.4, "modes": [{"frequency_cm-1": 81, "symmetry": "A1′", "allowed_in": "Raman", "gruneisen_parameter": 1.1, "slope_cm-1_per_GPa": 1.5, "kinetic_energy_and_motion": "Sm 99%"}, {"frequency_cm-1": 89, "symmetry": "E″", "allowed_in": "Raman", "gruneisen_parameter": 1.9, "slope_cm-1_per_GPa": 2.8, "kinetic_energy_and_motion": "Sm 100%"}, {"frequency_cm-1": 100, "symmetry": "E′", "allowed_in": "Raman and infrared", "gruneisen_parameter": 0.4, "slope_cm-1_per_GPa": 0.7, "kinetic_energy_and_motion": "Sm 72%, Ge 26%"}, {"frequency_cm-1": 119, "symmetry": "A2″", "allowed_in": "infrared", "gruneisen_parameter": 0.9, "slope_cm-1_per_GPa": 1.8, "kinetic_energy_and_motion": "Ge 91%"}, {"frequency_cm-1": 133, "symmetry": "E′", "allowed_in": "Raman and infrared", "gruneisen_parameter": 1.9, "slope_cm-1_per_GPa": 4.2, "kinetic_energy_and_motion": "Ge 67%, Sm 32%"}, {"frequency_cm-1": 144, "symmetry": "E′", "allowed_in": "Raman and infrared", "gruneisen_parameter": 1.9, "slope_cm-1_per_GPa": 4.5, "kinetic_energy_and_motion": "Ge 72%, Sm 28%"}, {"frequency_cm-1": 145, "symmetry": "A2′", "allowed_in": "neither Raman nor infrared", "gruneisen_parameter": 1.4, "slope_cm-1_per_GPa": 3.3, "kinetic_energy_and_motion": "Sm 97%"}, {"frequency_cm-1": 150, "symmetry": "A2″", "allowed_in": "infrared", "gruneisen_parameter": 2.8, "slope_cm-1_per_GPa": 7.1, "kinetic_energy_and_motion": "Ge 73%, Sm 27%"}, {"frequency_cm-1": 156, "symmetry": "E′", "allowed_in": "Raman and infrared", "gruneisen_parameter": 1.0, "slope_cm-1_per_GPa": 2.7, "kinetic_energy_and_motion": "Ge 99%"}, {"frequency_cm-1": 157, "symmetry": "A1″", "allowed_in": "neither Raman nor infrared", "gruneisen_parameter": 1.9, "slope_cm-1_per_GPa": 5.0, "kinetic_energy_and_motion": "Ge 100%"}, {"frequency_cm-1": 300, "symmetry": "E′", "allowed_in": "Raman and infrared", "gruneisen_parameter": 1.3, "slope_cm-1_per_GPa": 6.5, "kinetic_energy_and_motion": "Li 95%; stretches Li–Ge"}, {"frequency_cm-1": 302, "symmetry": "A2′", "allowed_in": "neither Raman nor infrared", "gruneisen_parameter": 0.94, "slope_cm-1_per_GPa": 4.7, "kinetic_energy_and_motion": "Li 97%; stretches Li–Ge"}, {"frequency_cm-1": 342, "symmetry": "E′", "allowed_in": "Raman and infrared", "gruneisen_parameter": 1.22, "slope_cm-1_per_GPa": 6.9, "kinetic_energy_and_motion": "Li 100%; stretches Li–Ge"}, {"frequency_cm-1": 353, "symmetry": "E″", "allowed_in": "Raman", "gruneisen_parameter": 1.13, "slope_cm-1_per_GPa": 6.7, "kinetic_energy_and_motion": "Li 100%; stretches Li–Ge"}, {"frequency_cm-1": 361, "symmetry": "A1′", "allowed_in": "Raman", "gruneisen_parameter": 1.55, "slope_cm-1_per_GPa": 9.3, "kinetic_energy_and_motion": "Li 99%; stretches Li–Ge"}, {"frequency_cm-1": 370, "symmetry": "A2″", "allowed_in": "infrared", "gruneisen_parameter": 1.21, "slope_cm-1_per_GPa": 7.4, "kinetic_energy_and_motion": "Li 95%; stretches Li–Ge"}], "bulk_modulus_GPa": 60, "percent_change_of_axes_for_1_percent_of_volume": {"a": 0.38, "c": 0.23}}, "ground_state": {"method": "r²SCAN", "program": "our DFT code", "energy_above_hull_meV_per_atom": 0, "magnetic_order_without_4f_moments": "none"}, "notes_on_the_results": {"notes": ["If it's really a metal, free electrons largely hide the infrared lines.", "A separate calculation of its harmonic spectrum, by frozen waves, found no imaginary mode at its own wavevectors.", "The remaining notes are on the crystal's structure and ground state.", "The ground state's bands, in r²SCAN, touch or overlap only slightly, and that functional can close a real gap."]}, "run_times": {"this_property": ["Our DFT code, r²SCAN relaxation in a fixed cell, 5 runs (9 atoms, 588 k-points): from 9 s (1 step) to 21 s (3 steps) on 16 vCPUs, summing to 74 s.", "Our DFT code, r²SCAN DFPT Γ-point phonons with their ground state, 3 runs (9 atoms, 588 k-points): 3.4 to 9.9 min each on 16 vCPUs, summing to 23 min.", "Together these used 6.5 vCPU-hours."]}}